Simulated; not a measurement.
{"formula": "Ca3GeO", "space_group": "Pm-3m", "property": "point defect", "of": {"defect": "Ge vacancy"}, "method": {"name": "DD-RSH-CAM supercell at one k-point, with the atoms held where r²SCAN left them after a search in PBEsol, and corrected for its size", "program": "VASP 6.6.1, with our DFT code for the band gap and the permittivities, and pydefect 0.10.1 for the correction", "known_error": "Seven anion vacancies' levels were 0.2 eV from measured ones on average."}, "notes": ["Those differ slightly, which adds to the error of any difference between the runs, and can by itself fail a check.", "The remaining notes are on the crystal's structure and ground state.", "A measured crystal that otherwise matches it is reported with a distortion to a lower symmetry, which the calculated one lacks."], "caution": "Some of these results are doubtful; see the notes after them.", "structure": {"cell": {"a": 4.705}, "sites": [["Ca", "3c", 0, 0.5, 0.5], ["Ge", "1a", 0, 0, 0], ["O", "1b", 0.5, 0.5, 0.5]], "relaxed_in": "r²SCAN", "starting_structure": "a calculated one from the Materials Project"}, "values": {"host_band_gap_eV": 0.34, "stable_charges": [2, 1, 0], "further_charges_may_be_stable": true, "transition_levels": [{"charges": "+2/+1", "above_valence_band_eV": 0.34, "below_conduction_band_eV": 0.0, "kind": "shallow donor"}, {"charges": "+1/0", "above_valence_band_eV": 0.34, "below_conduction_band_eV": 0.0, "kind": "shallow donor"}]}, "ground_state": {"method": "r²SCAN", "program": "our DFT code", "energy_above_hull_meV_per_atom": 0, "magnetic_order": "none"}, "notes_on_the_results": {"notes": ["Charges from +4 to +2 were calculated, in a supercell of 50 atoms whose images lie 10.5 Å apart. There, at one mean-value k-point, away from Γ, VASP relaxed five defect structures with PBEsol, and then, with r²SCAN, the best at each charge that the defect held. A relaxation stops, often at its first step in the second functional, once it is predicted to gain under 4 meV more in the first or 8 meV in the second, and that gain is counted. One that runs out of steps may have up to 50 meV left. The size correction (after Kumagai and Oba) uses a static permittivity of 31, from our DFT code's perturbation theory with r²SCAN. That functional gives this crystal a direct gap of only 0.24 eV, so the permittivity is a rough one, from a coarse k-mesh that avoids the points of high symmetry.", "VASP then ran DD-RSH-CAM on one of the defect's structures and on the perfect cell, with the atoms held. Those are the states that were stable in r²SCAN or might become so, and the hybrid hasn't tested any other charge. The valence-band top is the perfect cell's highest level, moved by r²SCAN's step from its k-point to the true top, and the gap of 0.3 eV is DD-RSH-CAM's by our DFT code. DD-RSH-CAM's share of exact exchange falls from 100% at short range to 6% at long range, which is the inverse of the crystal's electronic permittivity, and is half way between at 0.4 Å.", "As the Fermi level rises through the gap, the defect's charge goes from +2 to +1, then 0. (+2/+1) is shallow: no supercell had that charge, and a hydrogen-like model with a calculated band mass of 0.17 free-electron masses binds it by under 0.01 eV. (+1/0) is shallow: no supercell had that charge, and a hydrogen-like model with a calculated band mass of 0.17 free-electron masses binds it by under 0.01 eV. No negative state was found to be stable in the gap.", "Counting from the valence-band top, the study from r²SCAN's energies, in HSE06's gap of 0.5 eV, has (+2/+1) shallow, under 0.01 eV from the conduction-band bottom by a hydrogen-like model; (+1/0) shallow, under 0.01 eV from the conduction-band bottom by a hydrogen-like model.", "At a charge of +2, its 12 nearest Ca (at first 3.33 Å away) move about 0.1 Å outwards.", "No run was made at a charge of +1 and 0, so a deeper state there isn't ruled out. No run was made at a negative charge, since the search stops where PBEsol shows no level of the defect's own for more electrons, so such a state isn't ruled out.", "A shallow level's depth isn't the hybrid's own, since the model takes its mass and permittivity from the study in r²SCAN. In our tests on nine oxides of Zn, Cd or main-group metals, DD-RSH-CAM's gap was always wider than the measured one, by 0.7 eV on average. So this gap may be too wide, and levels may lie nearer one edge or both than is given.", "Another form of this crystal is 2 meV per atom lower, so this one may be unstable to a distortion that this supercell can't hold.", "The remaining notes are on the crystal's structure and ground state.", "In r²SCAN, a gap as narrow as this crystal's is often half the real one, or less."]}, "run_times": {"this_property": ["Our DFT code, r²SCAN DFPT permittivity and Born charges with their ground state (5 atoms, 500 k-points, 22×22×22 k-mesh for the density and further k-points of its own for the field's response): 45 s on 4 vCPUs (AMD EPYC).", "Our DFT code, RPA@r²SCAN dielectric matrix at one q-point with its ground state (5 atoms, 4 k-points, 935 empty bands, 150 eV screening cutoff): 5 s on 16 vCPUs (AMD EPYC).", "Our DFT code, DD-RSH-CAM single point (5 atoms, 128 k-points): 15 s on 16 vCPUs (AMD EPYC).", "Our DFT code, DD-RSH-CAM's screened stand-in single point with band energies, 4 runs (5 atoms, 128 k-points, bands at 2 k-points): 12 to 25 s each on 16 vCPUs (AMD EPYC), summing to 74 s.", "Our DFT code, r²SCAN single point (5 atoms, 5×5×5 k-mesh): 4 s on 4 vCPUs (AMD EPYC).", "Our DFT code, HSE06 single point (5 atoms, 128 k-points): 9 s on 16 vCPUs (AMD EPYC).", "Our DFT code, HSE06 single point with band energies (5 atoms, 128 k-points, bands at 2 k-points): 20 s on 16 vCPUs (AMD EPYC).", "Our DFT code, r²SCAN single point with band energies (5 atoms, 256 k-points, bands at 4 k-points): 6 s on 4 vCPUs (AMD EPYC).", "Our DFT code, r²SCAN DFPT permittivity and Born charges with their ground state (5 atoms, 5×5×5 k-mesh): 36 s on 4 vCPUs (AMD EPYC).", "Our DFT code, r²SCAN DFPT Γ-point phonons with their ground state (5 atoms, 5×5×5 k-mesh): 2.2 min on 4 vCPUs (AMD EPYC).", "pydefect, finite-size charge corrections, 9 runs: 2 s each on 4 vCPUs (AMD EPYC), summing to 18 s.", "Its runs, timed or not, include those on the perfect crystal, and the semilocal search for the defect's structures."]}}